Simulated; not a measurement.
{"formula": "SrCaIrO6", "space_group": "P-31c", "property": "magnetic ordering temperature, exchange couplings and magnons", "method": {"name": "r²SCAN linear response, with a classical Monte Carlo", "program": "The DFT code and UppASD 6.0.2"}, "notes": ["These values belong to the calculated collinear order, which may well not be the real one, and another order would have others.", "The spins are turned slightly, with all the electrons free to relax, and the energy is mapped on E = −Σ J e·e over pairs of unit vectors, so a positive J favours parallel spins.", "The Curie–Weiss temperature is much rougher than an ordering temperature, and can have the wrong sign where couplings compete.", "A coupling's neighbours are the number of such pairs that an atom of its first site has, on average.", "The values leave out spin–orbit coupling.", "The remaining notes are on the crystal's structure and ground state.", "Without a U, r²SCAN can turn an insulating oxide or halide with moments into a metal.", "The magnetic orders were compared without spin–orbit coupling, which is strong on Ir, and can change which is lowest.", "r²SCAN can give a metal moments that are too large, or that the real one lacks, and can choose the wrong order."], "caution": "Some of these results are doubtful; see the notes after them.", "values": {"curie_temperature_K": 137, "mean_field_temperature_K": 188, "curie_weiss_temperature_K": 188, "model_keeps_the_order": true, "magnon_bandwidth_meV": 140, "spin_wave_stiffness_meV_Å2": 355, "exchange_stiffness_pJ_per_m": 1.0, "mean_spins_with_what_they_induce_μB": {"Ir": 1.0}, "chief_couplings": [{"pair": "Ir–Ir", "distance_Å": 5.59, "neighbours": 6, "J_meV": 6.11}, {"pair": "Ir–Ir", "distance_Å": 5.95, "neighbours": 6, "J_meV": 2.79}, {"pair": "Ir–Ir", "distance_Å": 8.17, "neighbours": 6, "J_meV": 0.67}, {"pair": "Ir–Ir", "distance_Å": 9.69, "neighbours": 6, "J_meV": -0.47}, {"pair": "Ir–Ir", "distance_Å": 9.9, "neighbours": 12, "J_meV": -0.3}]}, "structure": {"cell": {"a": 5.594, "c": 9.994}, "sites": [["Sr", "2b", 0, 0, 0], ["Ca", "2c", "1/3", "2/3", 0.25], ["Ir", "2d", "2/3", "1/3", 0.25], ["O", "12i", 0.0579, 0.3944, 0.6434]], "relaxed_in": "r²SCAN", "starting_structure": "a calculated one from the Alexandria database"}, "ground_state": {"method": "r²SCAN", "program": "dft", "energy_above_hull_meV_per_atom": 164, "magnetic_order": "ferromagnetic"}, "notes_on_the_results": {"notes": ["An oxide or a halide without a gap is often a false metal, whose couplings can be far from the real crystal's.", "In this calculation it is a metal.", "All of one atom's couplings add up to: Ir +48.7 meV. The model fades them out between 12 and 24 Å, and each sum is of the faded ones, though the chief couplings are given whole.", "In the model this order is stable against every small turn, so no spiral, canting or other order lies lower.", "Moments this small change their size as they turn, which the model leaves out, so the temperatures may be wrong by a factor of two or more.", "The magnons are from linear spin-wave theory without anisotropy. The higher magnons would be broadened by the electrons' spin flips. The model holds these small moments at a fixed size, so its magnons may be far off.", "The response is on a k-mesh of 405 points, with a smearing of 0.1 eV.", "A metal's distant couplings converge slowly. In our test on 142 metals of up to 16 atoms, by the force theorem, a k-mesh 1.5 times as fine, with the couplings faded out by 36 Å, changed the mean-field temperature by a median 1%. It changed those stiffnesses and magnon speeds that we would give as values by a median 3%, and one in ten by over 14%, and it reversed the order's stability against small turns in 9 of the metals.", "The remaining notes are on the crystal's structure and ground state.", "The Ir ions lie on a symmetry axis and, by a rough count from the net moment, may have their d level partly filled. Uniform strains that split it led to no clearly lower state, but no run started from a Jahn–Teller distortion that alternates from ion to ion. So r²SCAN could have missed a gap that needs such a distortion, or an order of the orbitals or charges."]}, "run_times": {"this_property": ["r²SCAN single point (18 atoms, 75 k-points, spin-polarised, light settings): 15 s on 4 vCPUs (AMD EPYC).", "r²SCAN single point with exchange couplings (18 atoms, 405 k-points, spin-polarised): 13 min on 8 vCPUs (Intel Xeon).", "UppASD, classical Heisenberg Monte Carlo temperature scan with the model's ground state and spin waves (2 spins and 430 couplings per cell, supercells of some thousands of spins): 3.4 min on 2 vCPUs (AMD EPYC).", "Together these used 1.9 vCPU-hours."]}}